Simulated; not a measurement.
{"formula": "CaTiSiO5", "space_group": "C2/c", "property": "relaxed structure and ground state", "method": {"name": "rVV10", "program": "VASP 6.6.1", "in_general": "The crystal is relaxed with density functional theory in VASP, a plane-wave PAW code, using rVV10, a nonlocal van der Waals functional, with spin. DFT starts from a learned potential's guess (PET-MAD or PET-OMat) where that lies near the starting structure, and from the starting structure too where the guess goes far. A few collinear magnetic orders are tried wherever a moment survives, and the relaxation keeps the starting symmetry unless such an order lowers it. All this is at 0 K, for perfectly ordered crystals, without zero-point energy, spin–orbit coupling or a Hubbard U. VASP gives the energies, forces and stresses, and our own optimiser moves the atoms and the cell, with the stress corrected for the finite cutoff."}, "structure": {"cell": {"a": 6.621, "b": 8.785, "c": 7.094, "beta": 113.8}, "sites": [["Ca", "4e", 0, 0.3293, 0.25], ["Ti", "4a", 0, 0, 0], ["Si", "4e", 0, 0.6804, 0.25], ["O", "4e", 0, 0.0708, 0.25], ["O", "8f", 0.1026, 0.2131, 0.617], ["O", "8f", 0.1846, 0.4362, 0.9119]], "relaxed_in": "rVV10", "starting_structure": "a calculated one from the Materials Project", "before_relaxation": {"space_group": "C2/c", "cell": {"a": 6.637, "b": 8.791, "c": 7.118, "beta": 113.81}, "sites": [["Ca", "4e", 0, 0.3293, 0.25], ["Ti", "4a", 0, 0, 0], ["Si", "4e", 0, 0.6809, 0.25], ["O", "4e", 0, 0.0692, 0.25], ["O", "8f", 0.1004, 0.2129, 0.6161], ["O", "8f", 0.1856, 0.4358, 0.9088]]}}, "values": {"volume_Å3_per_atom": 11.8, "density_g_per_cm3": 3.45, "formation_energy_eV_per_atom": -3.233, "band_gap_eV": 2.93, "least_direct_gap_eV": 3.03, "magnetic_order": "none"}, "measured": ["Measured at 298 K, in space group P2_1/c: a = 6.562 Å, b = 8.714 Å, c = 7.068 Å and β = 113.82° (Taylor and Brown, American Mineralogist 61, 435, 1976; COD 9000509). The relaxed volume is 2.1% larger. The relaxed crystal is more symmetric than the measured one: its cell's shape differs by strains of up to 0.3%, and its atoms are displaced by up to 0.10 Å. The measured crystal has twice as many atoms in its primitive cell."], "notes_on_the_results": {"notes": ["Relaxed CaTiSiO₅: space group C2/c, 16 atoms in the primitive cell, 11.80 Å³ per atom, 3.45 g/cm³", "Neighbours: Ca has 9 O (7 at 2.27 to 2.62 and 2 at 3.24 Å) and 1 Si at 3.08 Å [2 more O at 3.61 Å]. Ti has 6 O (2 at 1.88, 2 at 2.00 and 2 at 2.05 Å) [TiO₆ octahedron]. Si has 4 O (2 at 1.65 and 2 at 1.66 Å) [SiO₄ tetrahedron, angles 103 to 113°]. O1 has 2 Ti at 1.88 Å (141° apart) and 1 Ca at 2.27 Å. O2 has 1 Si at 1.66 Å, 1 Ti at 2.05 Å (Si–O–Ti 127°) and 2 Ca at 2.44 and 2.62 Å. O3 has 1 Si at 1.65 Å, 1 Ti at 2.00 Å (Si–O–Ti 141°) and 2 Ca at 2.43 and 3.24 Å. The shortest Ti–Si distance is 3.32 Å, Ca–Ti 3.39 Å, Ti–Ti 3.55 Å and Si–Si 3.94 Å.", "Formation energy: −3.233 eV per atom, from fcc Ca (space group Fm-3m), hcp Ti (space group P6_3/mmc), Si (space group Fd-3m) and O₂ molecules.", "Magnetism: no moments survive from a start with parallel spins.", "Band gap (rVV10): 2.93 eV, indirect, from a point near k = (0.37, 0.04, −0.24) to Γ. The least direct gap is 3.03 eV, at a point near k = (0, 0.2, 0). Here k is in the reciprocal axes of the conventional cell."]}, "run_times": {"this_calculation": ["The learned potential PET-MAD, first guess at the structure, which DFT may not use (16 atoms): 13 s on 4 vCPUs (AMD EPYC).", "VASP, rVV10 single point, 2 runs (16 atoms): 59 s (30 k-points, spin-polarised, light settings) and 97 s (120 k-points) on 32 vCPUs.", "The learned potential PET-OMat, finite-difference Hessian to precondition DFT's relaxation (16 atoms): 11 s on 4 vCPUs (AMD EPYC).", "VASP, rVV10 relaxation (16 atoms, 30 k-points, 3 steps): 1.9 min on 32 vCPUs (Intel Xeon).", "VASP, rVV10 single point with band energies (16 atoms, 48 k-points, bands at 178 k-points): 3.9 min on 32 vCPUs (Intel Xeon).", "Together these used 4.5 vCPU-hours."]}}